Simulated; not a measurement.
{"formula": "V4RuRh3", "space_group": "Pmc2_1", "property": "Bader charges", "method": {"name": "r²SCAN, with Bader's analysis of the density", "program": "our DFT code", "known_error": "In our tests on over 100 crystals, our DFT code's and VASP's mean charges of an element differed by 0.01 e in the median, and by about 0.3 e at most, in perchlorates, where our DFT code's match a calculation with all the electrons."}, "notes": ["A Bader charge is not an oxidation state: in a salt it's usually smaller, and in an alloy it also counts how the atoms share the space.", "Our own script averages the atoms' charges, and gives any maximum of the density on a bond between two like atoms of a non-metal or metalloid to those atoms.", "Electrons between the atoms, as in an electride, count as an atom's unless the density has a maximum there.", "The remaining notes are on the crystal's structure and ground state.", "r²SCAN can give a metal moments that are too large, or that the real one lacks, and can choose the wrong order."], "caution": "The crystal's structure or ground state is in some doubt; see the notes after the results.", "values": {"mean_charges_e": {"V": 1.08, "Ru": -1.01, "Rh": -1.11}, "mean_basin_volumes_Å3": {"V": 9.6, "Ru": 17.3, "Rh": 17.5}}, "structure": {"cell": {"a": 5.592, "b": 4.419, "c": 8.742}, "sites": [["V", "4c", 0.2451, 0.0637, 0], ["V", "4c", 0.2451, 0.4345, 0.2127], ["Ru", "2a", 0, 0.4317, 0.4666], ["Rh", "2a", 0, 0.0725, 0.7485], ["Rh", "2b", 0.5, 0.0736, 0.7487], ["Rh", "2b", 0.5, 0.4282, 0.4649]], "relaxed_in": "r²SCAN", "starting_structure": "a calculated one from the Alexandria database"}, "ground_state": {"method": "r²SCAN", "program": "our DFT code", "energy_above_hull_meV_per_atom": 1, "magnetic_order": "antiferromagnetic"}, "notes_on_the_results": {"notes": ["The remaining notes are on the crystal's structure and ground state.", "The crystal's relaxation began in space group Pmma with 16 atoms in the primitive cell, and didn't keep that symmetry.", "The pattern of the opposed spins is in doubt, since the order that was lowest in rougher runs seems to lack a change of structure by which the ground state gained."]}, "run_times": {"this_property": ["Our DFT code, r²SCAN single point with Bader charges (32 atoms, 192 k-points, spin-polarised): 2.9 min on 16 vCPUs (Intel Xeon)."]}}